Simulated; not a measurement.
{"formula": "Ag2TiTe3O12", "space_group": "C2/m", "property": "electronic permittivity and Born charges", "method": {"name": "HSE06 perturbation theory, with the ions held, on the structure from r²SCAN", "program": "dft", "known_error": "In our tests of HSE06 on 19 crystals without moments, the electronic permittivity was typically 2% from the measured one, and at worst 35% too low."}, "notes": ["The indices and the reflectance, at normal incidence, hold well below the gap and above the vibrations, and the polarisability is by Clausius and Mossotti's relation. A single permittivity is a mean over directions, and the single index and the reflectance follow from the mean electronic permittivity. The principal indices are listed lowest first, and the birefringence is their spread.", "Tensors have x along a and y in the plane of a and b, and a Born tensor is that of the atom at its site's listed position, with a row for each direction of the field. An element's sites are numbered in the structure's order.", "The structure's stability wasn't tested in HSE06.", "The values leave out spin–orbit coupling.", "The remaining notes are on the crystal's structure and ground state.", "r²SCAN puts Cu's and Ag's filled d levels too high, so such a compound's gap is typically 0.8 to 1.5 eV too narrow, and can close."], "caution": "Some of these results are doubtful; see the notes after them.", "structure": {"cell": {"a": 12.376, "b": 7.145, "c": 7.17, "beta": 124.85}, "sites": [["Ag", "4e", 0.25, 0.25, 0], ["Ti", "2c", 0, 0, 0.5], ["Te", "2a", 0, 0, 0], ["Te", "4f", 0.25, 0.25, 0.5], ["O", "4i", 0.0679, 0, 0.8225], ["O", "4i", 0.3215, 0, 0.5659], ["O", "8j", 0.1283, 0.1909, 0.5677], ["O", "8j", 0.1268, 0.1968, 0.1752]], "relaxed_in": "r²SCAN", "starting_structure": "a guess, made by putting other elements into another crystal's structure, and relaxing or resizing it with learned potentials"}, "values": {"electronic_permittivity": 3.8, "refractive_index": 1.95, "principal_refractive_indices": [1.902, 1.925, 2.016], "birefringence": 0.114, "reflectance_below_the_gap": 0.103, "electronic_polarisability_Å3_per_formula_unit": 30.0, "electronic_permittivity_tensor": [[4.01, 0, -0.13], [0, 3.62, 0], [-0.13, 0, 3.76]], "born_charges_e": [{"site": "Ag", "mean": 1.38, "tensor": [[1.49, 0.46, -0.16], [0.5, 1.0, 0.37], [-0.19, 0.35, 1.65]]}, {"site": "Ti", "mean": 6.19, "tensor": [[7.59, 0, -0.14], [0, 5.23, 0], [-0.26, 0, 5.74]]}, {"site": "Te1", "mean": 5.81, "tensor": [[5.61, 0, 0], [0, 4.96, 0], [0.29, 0, 6.87]]}, {"site": "Te2", "mean": 5.94, "tensor": [[5.6, 1.26, 0.04], [0.94, 6.65, 0.66], [0.01, 0.61, 5.57]]}, {"site": "O1", "mean": -2.38, "tensor": [[-2.32, 0, 1.14], [0, -1.25, 0], [0.8, 0, -3.58]]}, {"site": "O2", "mean": -1.98, "tensor": [[-1.34, 0, -0.07], [0, -3.5, 0], [-0.11, 0, -1.11]]}, {"site": "O3", "mean": -2.37, "tensor": [[-3.37, -1.66, -0.15], [-1.32, -2.22, -0.37], [0.05, -0.27, -1.52]]}, {"site": "O4", "mean": -2.11, "tensor": [[-1.64, -0.58, -0.3], [-0.62, -1.78, -0.82], [-0.31, -0.85, -2.9]]}]}, "ground_state": {"method": "r²SCAN", "program": "dft", "energy_above_hull_meV_per_atom": 0, "magnetic_order": "none"}, "notes_on_the_results": {"notes": ["Those differ slightly, which adds to the error of any difference between the runs, and can by itself fail a check.", "The field's k-mesh was a little too coarse. So HSE06's response is corrected by two thirds of the change that r²SCAN shows from that mesh to a converged one, since HSE06's electronic permittivity changed by about that share in our tests. Uncorrected, the mean electronic permittivity is 3.73.", "Where the gap without exact exchange is narrow or closed, as it is here, HSE06's electronic permittivity can be far off."]}, "run_times": {"this_property": ["HSE06 single point (18 atoms, 16 k-points): 21 s on 16 vCPUs (Intel Xeon).", "HSE06 DFPT permittivity and Born charges with their ground state (18 atoms, 16 k-points): 11 min on 16 vCPUs (Intel Xeon).", "r²SCAN DFPT permittivity and Born charges with their ground state (18 atoms, 16 k-points): 34 s on 16 vCPUs (AMD EPYC).", "r²SCAN DFPT permittivity and Born charges with their ground state (18 atoms, 72 k-points, further k-points of its own for the field's response): 64 s on 16 vCPUs (AMD EPYC).", "Together these used 3.5 vCPU-hours."]}}